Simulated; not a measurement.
{"formula": "MnNiGe", "space_group": "Pnma", "property": "magnetic ground state among collinear orders", "method": {"name": "r²SCAN", "program": "dft", "known_error": "On metals of V to Ni other than oxides and halides in our tests, it told rightly whether a magnet has a net moment or is an antiferromagnet in 82 of 96, made strong magnets' net moments 14% too large on average, and gave moments to 13 of 22 that have no magnetic order. Its competing phases and elements may have used any of our builds. Put on one zero, their energies agreed within 0.13 meV per atom in nine of ten, but about one magnetic run in fifty ended in another state."}, "notes": ["The moments are spins alone, and a site's is that within a sphere whose radius is about 0.4 of its atom's shortest bond.", "Moments that are too large can reverse the polarisation's sign, as they do in iron.", "A real form can lie above another if it is made at high pressure or temperature. DFT can also misrank two forms, as r²SCAN puts rutile above anatase, and hcp Co above bcc.", "In our tests r²SCAN made most magnetic metals' net moments too large, a few by over half. A weak moment can be several times too large, and even a large one may not be real.", "r²SCAN's large moments on Mn made several metals' volumes over 5% too large in our tests."], "caution": "Some of these results are doubtful; see the notes after them.", "structure": {"cell": {"a": 6.094, "b": 3.678, "c": 7.05}, "sites": [["Mn", "4c", 0.0305, 0.25, 0.1786], ["Ni", "4c", 0.1429, 0.25, 0.56], ["Ge", "4c", 0.2595, 0.25, 0.874]], "relaxed_in": "r²SCAN", "starting_structure": "a calculated one from the Materials Project"}, "values": {"magnetic_order": "ferromagnetic", "kind_of_order_is_decided_in_this_method": true, "net_moment_μB_per_formula_unit": 3.32, "magnetisation_T": 0.98, "site_moments_μB": {"Mn": 3.53, "Ge": -0.11}, "spin_polarisation_at_fermi_level_percent": -3, "list_of_orders": [{"order": "parallel spins", "energy_meV_per_magnetic_atom": 0}, {"order": "spins opposed in none of the Mn–Mn pairs at 3.14 Å, half at 3.21 Å and none at 4.90 Å", "energy_meV_per_magnetic_atom": 26}, {"order": "spins opposed in all of the Mn–Mn pairs at 3.14 Å, half at 3.21 Å and none at 4.90 Å", "energy_meV_per_magnetic_atom": 47}, {"order": "spins opposed in half of the Mn–Mn pairs at 3.14 Å, all at 3.21 Å and half at 4.90 Å", "energy_meV_per_magnetic_atom": 57}]}, "measured": ["The measured magnetic order of its Mn atoms is antiferromagnetic, in a spiral pattern, by neutron diffraction (quoted by Das et al., arXiv:2005.13909, 2020).", "The measured ordered moment of its Mn atoms is 2.8 μB (quoted by Liu et al., arXiv:1103.1313, 2011).", "A real order can be non-collinear, or repeat over a longer distance than any of the few arrangements that are calculated.", "An ordered moment that is measured by neutrons includes the orbital part, and in an antiferromagnet is lowered by zero-point fluctuations of the spins, while a calculated one is the spin within a sphere.", "Measured: ordered moment 2.75 μB (for Mn).", "Measured: ordered moment 2.86 μB (TiNiSi type, for Mn, 80 K, approximate literature value)."], "ground_state": {"method": "r²SCAN", "program": "dft", "energy_above_hull_meV_per_atom": 14}, "notes_on_the_results": {"notes": ["By their coarse meshes of k-points, the list's energies can be several meV off.", "The polarisation is averaged over about 0.1 eV, and is negative since it favours the minority spin.", "The crystal lies 14 meV per atom above another structure of this formula, one from our own calculations in space group P-62m.", "This is the lowest state found from 13 collinear starts. The list's distances and energies, per Mn, are from rougher runs with fewer k-points, on the structure relaxed from parallel spins. With the two compared states relaxed and with the full k-points, the best other state (spins opposed in all of the pairs at 3.14 Å, half at 3.21 Å and none at 4.90 Å) lies 5.5 meV per Mn higher. The list leaves out further states, from +58 up.", "The best other state, which lay at +47 meV per Mn in the rougher runs, has relaxed into a structure that differs from the ground state's by a strain of up to 3.4% and shifts of up to 0.11 Å. A start with parallel spins that is relaxed from there reaches no clearly lower form."]}}